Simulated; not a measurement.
{"formula": "Cs3TaSe4", "space_group": "Pnma", "property": "phonon spectrum", "method": {"name": "harmonic phonons by finite displacements in r²SCAN+rVV10", "program": "The DFT code for the forces and phonopy 4.13 for the interpolation, with our own scripts for the force constants and sums", "known_error": "In our tests of r²SCAN on insulators without moments, the highest optical frequency at Γ, without any longitudinal shift, was typically 1.3% from the measured one (91 crystals) and the entropy at 298 K 1.2% (62), with nine in ten within about 6 and 4%, but one soft polar mode was 30% too low."}, "notes": ["The force constants are from frozen waves at 8 distinct wavevectors, on a superlattice that is at least 20 Å across.", "The LO–TO splitting is from Born charges and ε∞ found by perturbation theory with r²SCAN.", "The optical frequencies at Γ are without the shift of the longitudinal modes.", "The sums over the modes are given whether or not the crystal survives to each temperature, and leave out anharmonicity and thermal expansion.", "An instability between the calculated wavevectors could be missed, as could a weak one to a uniform strain.", "The Debye temperature is that of a Debye spectrum with the same mean frequency, and can lie far from the usual one, which rests on the sound waves.", "The dispersion's lines are in the reciprocal axes of the conventional cell, and run from Γ up to the wave that doubles the primitive cell. A point with * is interpolated, which is least sure for the lowest branches, and can make a real mode imaginary. At ζ = 0 the longitudinal modes have their shift for that direction. Only the lowest and the highest modes are listed, and … stands for the rest.", "Wavevectors q are in the reciprocal axes of the conventional cell.", "The values leave out spin–orbit coupling.", "The remaining notes are on the crystal's structure and ground state.", "The gap in r²SCAN+rVV10 is typically 20 to 30% too narrow, by our tests."], "values": {"has_imaginary_modes": false, "highest_frequency_cm-1": 297, "optical_frequencies_at_gamma_cm-1": [17, 21, 27, 28, 30, 31, 32, 34, 34, 35, 36, 37, 40, 42, 42, 43, 44, 45, 45, 48, 49, 51, 51, 52, 53, 53, 57, 57, 58, 58, 59, 59, 60, 62, 62, 63, 66, 67, 69, 69, 69, 71, 72, 73, 73, 73, 74, 74, 75, 75, 76, 76, 80, 83, 84, 84, 87, 98, 100, 101, 102, 104, 105, 107, 108, 109, 109, 111, 112, 112, 112, 112, 114, 114, 115, 115, 116, 260, 260, 260, 260, 280, 280, 282, 283, 284, 284, 284, 285, 288, 289, 290, 293], "highest_longitudinal_frequency_at_gamma_cm-1": 297, "frequencies_at_zone_boundary_cm-1": {"q = (1/2, 0, 1/2)": [13, 13, 27, 27, 28, 28, 28, 28, 30, 30, 35, 35, 37, 37, 42, 42, 44, 44, 46, 46, 47, 47, 51, 51, 52, 52, 53, 53, 55, 55, 56, 56, 56, 56, 58, 58, 62, 62, 65, 65, 66, 66, 67, 67, 71, 71, 72, 72, 74, 74, 75, 75, 80, 80, 80, 80, 81, 81, 84, 84, 99, 99, 101, 101, 105, 105, 106, 106, 109, 109, 110, 110, 113, 113, 114, 114, 114, 114, 115, 115, 260, 260, 260, 260, 280, 280, 280, 280, 284, 284, 288, 288, 291, 291, 294, 294], "q = (1/2, 0, 0)": [13, 13, 19, 19, 26, 26, 29, 29, 33, 33, 36, 36, 38, 38, 40, 40, 41, 41, 42, 42, 48, 48, 49, 49, 51, 51, 51, 51, 55, 55, 56, 56, 60, 60, 61, 61, 62, 62, 65, 65, 66, 66, 68, 68, 70, 70, 71, 71, 73, 73, 75, 75, 80, 80, 82, 82, 82, 82, 84, 84, 99, 99, 101, 101, 106, 106, 106, 106, 110, 110, 110, 110, 113, 113, 114, 114, 114, 114, 116, 116, 260, 260, 260, 260, 281, 281, 283, 283, 284, 284, 285, 285, 291, 291, 293, 293], "q = (0, 0, 1/2)": [15, 15, 18, 18, 24, 24, 30, 30, 32, 32, 34, 34, 37, 37, 41, 41, 42, 42, 44, 44, 45, 45, 47, 47, 49, 49, 52, 52, 54, 54, 55, 55, 62, 62, 64, 64, 64, 64, 66, 66, 68, 68, 68, 68, 71, 71, 72, 72, 73, 73, 75, 75, 76, 76, 79, 79, 83, 83, 85, 85, 99, 99, 100, 100, 105, 105, 107, 107, 109, 109, 110, 110, 112, 112, 114, 114, 114, 114, 116, 116, 260, 260, 260, 260, 280, 280, 282, 282, 284, 284, 287, 287, 291, 291, 293, 293], "q = (0, 1/2, 0)": [17, 17, 17, 17, 25, 25, 27, 27, 30, 30, 36, 36, 37, 37, 39, 39, 40, 40, 43, 43, 44, 44, 50, 50, 52, 52, 54, 54, 55, 55, 57, 57, 58, 58, 60, 60, 60, 60, 63, 63, 68, 68, 68, 68, 71, 71, 71, 71, 73, 73, 75, 75, 80, 80, 81, 81, 82, 82, 87, 87, 99, 99, 102, 102, 106, 106, 106, 106, 109, 109, 111, 111, 112, 112, 114, 114, 115, 115, 116, 116, 260, 260, 260, 260, 280, 280, 283, 283, 283, 283, 285, 285, 290, 290, 295, 295], "q = (0, 1/2, 1/2)": [19, 19, 20, 20, 24, 24, 29, 29, 30, 30, 31, 31, 37, 37, 38, 38, 45, 45, 46, 46, 47, 47, 50, 50, 52, 52, 53, 53, 56, 56, 58, 58, 59, 59, 60, 60, 60, 60, 62, 62, 67, 67, 68, 68, 71, 71, 72, 72, 73, 73, 76, 76, 78, 78, 80, 80, 83, 83, 84, 84, 99, 99, 100, 100, 106, 106, 107, 107, 109, 109, 110, 110, 112, 112, 114, 114, 114, 114, 117, 117, 260, 260, 260, 260, 280, 280, 281, 281, 284, 284, 286, 286, 292, 292, 294, 294], "q = (1/2, 1/2, 0)": [20, 20, 20, 20, 28, 28, 28, 28, 29, 29, 29, 29, 41, 41, 41, 41, 46, 46, 46, 46, 46, 46, 46, 46, 50, 50, 50, 50, 57, 57, 57, 57, 58, 58, 58, 58, 64, 64, 64, 64, 67, 67, 67, 67, 73, 73, 73, 73, 75, 75, 75, 75, 78, 78, 78, 78, 84, 84, 84, 84, 100, 100, 100, 100, 106, 106, 106, 106, 110, 110, 110, 110, 113, 113, 113, 113, 115, 115, 115, 115, 260, 260, 260, 260, 281, 281, 281, 281, 284, 284, 284, 284, 293, 293, 293, 293], "q = (1/2, 1/2, 1/2)": [20, 20, 20, 20, 27, 27, 27, 27, 34, 34, 34, 34, 40, 40, 40, 40, 43, 43, 43, 43, 49, 49, 49, 49, 53, 53, 53, 53, 58, 58, 58, 58, 60, 60, 60, 60, 63, 63, 63, 63, 67, 67, 67, 67, 72, 72, 72, 72, 74, 74, 74, 74, 76, 76, 76, 76, 84, 84, 84, 84, 99, 99, 99, 99, 106, 106, 106, 106, 109, 109, 109, 109, 113, 113, 113, 113, 116, 116, 116, 116, 260, 260, 260, 260, 280, 280, 280, 280, 284, 284, 284, 284, 294, 294, 294, 294]}, "dispersion_cm-1": {"(ζ, 0, 0)": {"ζ = 0": [0, 0, 0, 17, 21, 27, 28, 30, 31, 32, 34, 34, 35, 36, 37, 40, 42, "…", 285, 289, 290, 293, 294], "ζ = 1/4*": [8, 10, 16, 19, 22, 27, 30, 30, 32, 33, 33, 34, 34, 37, 38, "…", 285, 290, 291, 292, 294], "ζ = 1/2": [13, 13, 19, 19, 26, 26, 29, 29, 33, 33, 36, 36, 38, 38, 40, 40, 41, 41, 42, 42, 48, 48, 49, 49, 51, 51, 51, 51, 55, 55, "…", 283, 283, 284, 284, 285, 285, 291, 291, 293, 293]}, "(0, ζ, 0)": {"ζ = 0": [0, 0, 0, 17, 21, 27, 28, 30, 32, 34, 34, 35, 36, 37, 38, 40, 42, "…", 288, 289, 290, 293, 297], "ζ = 1/4*": [8, 8, 15, 20, 24, 25, 28, 29, 29, 29, 34, 36, 37, 37, 39, 39, "…", 287, 290, 290, 294, 296], "ζ = 1/2": [17, 17, 17, 17, 25, 25, 27, 27, 30, 30, 36, 36, 37, 37, 39, 39, 40, 40, 43, 43, 45, 45, 50, 50, 52, 52, 54, 54, 55, 55, "…", 283, 283, 283, 283, 285, 285, 290, 290, 295, 295]}, "(0, 0, ζ)": {"ζ = 0": [0, 0, 0, 17, 21, 27, 28, 30, 31, 32, 34, 34, 35, 36, 37, 40, 42, "…", 288, 289, 290, 293, 295], "ζ = 1/4*": [8, 9, 19, 19, 19, 25, 28, 29, 31, 33, 35, 35, 35, 38, 39, 40, "…", 288, 290, 291, 292, 295], "ζ = 1/2": [15, 15, 18, 18, 24, 24, 30, 30, 32, 32, 34, 34, 37, 37, 41, 41, 42, 42, 45, 45, 45, 45, 47, 47, 49, 49, 52, 52, 55, 55, "…", 282, 282, 284, 284, 287, 287, 291, 291, 293, 293]}}, "density_of_states": {"bin_width_cm-1": 20, "percent_of_modes": [3, 13, 21, 21, 8, 18, 0, 0, 0, 0, 0, 0, 0, 5, 12]}, "mean_frequency_cm-1": 103, "mean_frequency_by_element_cm-1": {"Cs": 56, "Ta": 155, "Se": 125}, "debye_temperature_of_the_mean_frequency_K": 198, "widest_gap_cm-1": 143, "branch_groups": [{"branches": 80, "range_cm-1": [0, 117], "kinetic_energy_percent": {"Se": 46, "Cs": 45}}, {"branches": 4, "range_cm-1": [260, 260], "kinetic_energy_percent": {"Se": 99}}, {"branches": 12, "range_cm-1": [280, 297], "kinetic_energy_percent": {"Se": 60, "Ta": 40}}], "zero_point_energy_meV_per_atom": 19.2, "vibrational_free_energy_meV_per_atom": {"50 K": 17, "100 K": 7, "200 K": -28, "298 K": -74, "600 K": -259, "1000 K": -564}, "vibrational_entropy_J_per_K_mol_atoms": {"50 K": 12.6, "100 K": 24.9, "200 K": 40.2, "298 K": 49.6, "600 K": 66.8, "1000 K": 79.5}, "isochoric_heat_capacity_J_per_K_mol_atoms": {"50 K": 15.1, "100 K": 20.2, "200 K": 23.3, "298 K": 24.1, "600 K": 24.7, "1000 K": 24.9}, "isochoric_specific_heat_at_298_K_J_per_g_K": 0.216, "mean_on_site_force_constant_N_per_m": {"Cs": 28, "Ta": 389, "Se": 109}, "rms_displacement_along_one_axis_at_298_K_Å": {"Cs": 0.184, "Ta": 0.138, "Se": 0.174}, "rms_displacement_along_one_axis_at_0_K_Å": {"Cs": 0.052, "Ta": 0.037, "Se": 0.054}, "rms_displacement_by_axis_at_298_K_Å": {"Cs": {"a": 0.172, "b": 0.209, "c": 0.17}, "Ta": {"a": 0.127, "b": 0.158, "c": 0.126}, "Se": {"a": 0.16, "b": 0.191, "c": 0.168}}}, "structure": {"cell": {"a": 10.24, "b": 11.835, "c": 10.239}, "sites": [["Cs", "4c", 0.1452, 0.25, 0.093], ["Cs", "8d", 0.0461, 0.5397, 0.2931], ["Ta", "4c", 0.2203, 0.25, 0.5201], ["Se", "4c", 0.0033, 0.25, 0.4305], ["Se", "4c", 0.2059, 0.25, 0.7531], ["Se", "8d", 0.1675, 0.5825, 0.9527]], "relaxed_in": "r²SCAN+rVV10", "starting_structure": "a calculated one from the Open Quantum Materials Database"}, "ground_state": {"method": "r²SCAN+rVV10", "program": "dft", "energy_above_hull_meV_per_atom": 0, "magnetic_order": "none"}, "notes_on_the_results": {"notes": ["The zone's boundary is listed only where a wave doubles the cell. The softest mode there has 53% of its kinetic energy on Cs, 34% on Se and 14% on Ta, and moves the atoms mostly along b. Cs moves furthest."]}, "run_times": {"this_property": ["r²SCAN+rVV10 single point, 119 runs: from 17 s (32 atoms, 16 k-points) to 79 s (64 atoms, 8 k-points) on 16 vCPUs, summing to 90 min.", "r²SCAN DFPT permittivity and Born charges with their ground state (32 atoms, 3×3×3 k-mesh, further k-points of its own for the field's response): 72 s on 16 vCPUs (AMD EPYC).", "phonopy, phonon spectrum and thermal properties from given force constants (32 atoms): 5 s on 4 vCPUs (AMD EPYC).", "phonopy, phonon density of states from given force constants (32 atoms): 3 s on 4 vCPUs (AMD EPYC).", "phonopy, phonon dispersion from given force constants (32 atoms): 2 s on 4 vCPUs (AMD EPYC).", "Together these used 24 vCPU-hours."]}}